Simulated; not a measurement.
{"formula": "As2S3", "space_group": "P2_1/c", "property": "point defect", "of": {"defect": "O on S's site", "site": ["S", "4e", 0.3865, 0.6222, 0.9007]}, "method": {"name": "r²SCAN+rVV10 supercell at one k-point, searched from several starting structures in PBEsol, corrected for its size, and set against HSE06's band edges", "program": "VASP 6.6.1, with our DFT code for the band edges and the permittivity, and pydefect 0.10.1 for the correction", "known_error": "This sort of defect wasn't checked systematically, but donors' levels deeper than 0.1 eV were 0.4 eV from measured ones on average, and anion vacancies' 0.6 eV; formation energies were 0.5 eV off for Schottky and Frenkel pairs, nearly all in halides, and a like calculation of neutral oxygen vacancies was 0.8 eV off."}, "notes": ["Charges from +2 to −2 were calculated, in a supercell of 60 atoms whose images lie 9.6 Å apart. There, at one mean-value k-point, away from Γ, VASP relaxed 18 defect structures with PBEsol, and then, with r²SCAN+rVV10, the best at each charge that the defect held. A relaxation stops, often at its first step in the second functional, once it is predicted to gain under 4 meV more in the first or 8 meV in the second, and that gain is counted. One that runs out of steps may have up to 50 meV left. The size correction (after Kumagai and Oba) uses a static permittivity of 5.7 to 12.7 by axis. Of three sites it is on the one that is lowest at a charge of 0, by 0.16 and 0.39 eV in PBEsol. Its other charges were started only there, and on another site its levels may differ.", "O₂ is taken as no richer than at 1000 K and 1 bar, and all else is at 0 K.", "An electron that might trap itself beside it wasn't sought. Only the nearest neighbours are listed, so longer bonds may be left out. HSE06 often makes so wide a gap too narrow, by a few tenths of an eV or, in the widest, by over 2 eV, so levels may lie further from one edge or both than is given, and one just inside the true gap may be missed. The edges' error also passes into the formation energies of charged states, and of those with a shallow or localised carrier.", "The remaining notes are on the crystal's structure and ground state.", "The gap in r²SCAN+rVV10 is typically 20 to 30% too narrow, by our tests."], "caution": "Some of these results are doubtful; see the notes after them.", "structure": {"cell": {"a": 4.28, "b": 9.634, "c": 12.196, "beta": 110.07}, "sites": [["As", "4e", 0.0992, 0.3075, 0.2342], ["As", "4e", 0.3762, 0.179, 0.0129], ["S", "4e", 0.0569, 0.7061, 0.1224], ["S", "4e", 0.1672, 0.1028, 0.1517], ["S", "4e", 0.3865, 0.6222, 0.9007]], "relaxed_in": "r²SCAN+rVV10", "starting_structure": "a measured one from the Crystallography Open Database"}, "values": {"host_band_gap_eV": 2.72, "stable_charges": null, "transition_levels": [], "formation_energy_with_fermi_level_at_valence_band_top_eV": {"+2": null, "0": 0.23}, "formation_energy_with_fermi_level_in_mid_gap_eV": 0.23, "growth_for_these_energies": {"favours_the_defect": "most", "chemical_potentials_from_elements_at_0_K_eV": {"O": -2.17, "S": -0.29}, "in_equilibrium_with": ["solid As₂O₃ from the Materials Project"]}}, "ground_state": {"method": "r²SCAN+rVV10", "program": "our DFT code", "energy_above_hull_meV_per_atom": 0, "magnetic_order": "none"}, "notes_on_the_results": {"notes": ["Aligned by the mean electrostatic potential, HSE06's valence-band top lies 0.35 eV below r²SCAN+rVV10's, and its conduction-band bottom 0.29 eV above r²SCAN+rVV10's, whose gap is 2.09 eV with the supercell's settings. Unless it is said below, a deep level stays put while those edges move, so its depth changes by that edge's shift.", "It isn't known whether the defect can turn positive.", "At a charge of 0, it has 2 As at 1.80 to 1.84 Å, where S had 2 As at 2.26 Å, and lies 0.5 Å off the site. At a charge of −2, it has 2 As at 1.77 to 1.91 Å, where S had 2 As at 2.26 Å, and lies 0.4 Å off the site, and one As atom has moved 0.8 Å off its site.", "The last two electrons at a charge of −2 were also put into the perfect crystal, with their distortion, and relaxed as the defect was. Their level there is 2.47 eV above the valence-band top. The defect's own level can't be set directly against that, since its size correction puts the whole charge at the guest. With the guest and the pair corrected as two point charges instead, the defect binds each electron about as deeply as the perfect crystal does. The crystal may also hold a deeper pair of another kind, which wasn't sought.", "These further numbers aren't settled. With a calculated band mass of 1.1 free-electron masses, a hydrogen-like model would bind the hole at a charge of −1 by roughly 0.78 eV, though it doesn't hold for so tight an orbit.", "At a charge of −2 the last two electrons are bound hardly more deeply, if at all, than a pair that the perfect crystal holds by itself. So they may well be the host's, and that charge isn't counted. Whether a charge more negative than 0 is stable isn't known, since that turns on an energy that this method can't give.", "These numbers aren't settled, and are only for information. With the Fermi level at the valence-band top, the formation energy came out at 5.03 eV at a charge of −2. Counted from the valence-band top, the runs put the level (0/−2) at 2.40 eV.", "With the Fermi level at the valence-band top, the formation energy is 1.93 eV at a charge of +1. By these runs that charge is never stable, and in a larger cell the defect may not keep it.", "With two or more holes, this defect may have a lower structure than the search found, since the atoms around it can then bond or move in more ways than were tried. So the values that this is likeliest to change aren't given, and the others are for the structures that were found."]}, "run_times": {"this_property": ["Our DFT code, r²SCAN single point (20 atoms, 20 k-points): 9 s on 4 vCPUs (AMD EPYC).", "Our DFT code, r²SCAN single point (20 atoms, 84 k-points): 10 s on 16 vCPUs (AMD EPYC).", "Our DFT code, r²SCAN single point with band energies, 4 runs (20 atoms): from 6 s (20 k-points, bands at 37 k-points) to 14 s (20 k-points, bands at 72 k-points) on 16 vCPUs (AMD EPYC), summing to 38 s.", "Our DFT code, HSE06 single point with band energies (20 atoms, 24 k-points, bands at 1 k-point): 3.0 min on 16 vCPUs (AMD EPYC).", "Our DFT code, r²SCAN DFPT Γ-point phonons, permittivity and Born charges with their ground state (20 atoms, 45 k-points, 45-point k-mesh for the density and further k-points of its own for the field's response): 2.1 min on 16 vCPUs (AMD EPYC).", "pydefect, finite-size charge corrections, 20 runs: 2 to 5 s each on 4 vCPUs, summing to 54 s.", "Its runs, timed or not, include those on the perfect crystal, and any on an element, but not those behind its hull of competing phases."]}}